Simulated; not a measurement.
{"formula": "Nb2PtBe2", "space_group": "P4/mbm", "property": "Bader charges", "method": {"name": "r²SCAN, with Bader's analysis of the density", "program": "our DFT code", "known_error": "In our tests on over 100 crystals, our DFT code's and VASP's mean charges of an element differed by 0.01 e in the median, and by about 0.3 e at most, in perchlorates, where our DFT code's match a calculation with all the electrons."}, "notes": ["A Bader charge is not an oxidation state: in a salt it's usually smaller, and in an alloy it also counts how the atoms share the space.", "Our own script averages the atoms' charges, and gives any maximum of the density on a bond between two like atoms of a non-metal or metalloid to those atoms.", "Electrons between the atoms, as in an electride, count as an atom's unless the density has a maximum there.", "The values leave out spin–orbit coupling."], "caution": "Some of these results are doubtful; see the notes after them.", "structure": {"cell": {"a": 6.024, "c": 3.681}, "sites": [["Nb", "4g", 0.1704, 0.6704, 0], ["Pt", "2b", 0, 0, 0.5], ["Be", "4h", 0.3719, 0.8719, 0.5]], "relaxed_in": "r²SCAN", "starting_structure": "a calculated one from the Open Quantum Materials Database"}, "values": {"mean_charges_e": {"Nb": 0.93, "Pt": -3.11, "Be": null}, "mean_basin_volumes_Å3": {"Nb": 14.7, "Pt": 26.5, "Be": 4.5}, "electrons_outside_the_atoms_per_formula_unit": null}, "ground_state": {"method": "r²SCAN", "program": "our DFT code", "energy_above_hull_meV_per_atom": 0, "magnetic_order": "none"}, "notes_on_the_results": {"notes": ["The density has maxima away from the nuclei, whose 0.51 electrons per formula unit belong to no atom.", "Some are so faint that a small change of the density could remove them. Be has +0.88 e with them and about +0.63 without, so its charge is not settled.", "The basins leave out 3% of the cell, where the density is under 0.001 electrons per bohr³ or belongs to no atom."]}, "run_times": {"this_property": ["Our DFT code, r²SCAN single point with Bader charges (10 atoms, 648 k-points): 47 s on 4 vCPUs (Intel Xeon)."]}}